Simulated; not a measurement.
{"formula": "Ti5Ta2Rh", "space_group": "Fmm2", "property": "Bader charges", "method": {"name": "r²SCAN, with Bader's analysis of the density", "program": "our DFT code", "known_error": "In our tests on over 100 crystals, our DFT code's and VASP's mean charges of an element differed by 0.01 e in the median, and by about 0.3 e at most, in perchlorates, where our DFT code's match a calculation with all the electrons."}, "notes": ["Sites are numbered by element in the order of the structure's list, and are given only where an element's atoms differ by 0.05 e or more.", "A Bader charge is not an oxidation state: in a salt it's usually smaller, and in an alloy it also counts how the atoms share the space.", "Our own script averages the atoms' charges, and gives any maximum of the density on a bond between two like atoms of a non-metal or metalloid to those atoms.", "Electrons between the atoms, as in an electride, count as an atom's unless the density has a maximum there.", "The values leave out spin–orbit coupling."], "structure": {"cell": {"a": 6.464, "b": 8.964, "c": 9.154}, "sites": [["Ti", "4a", 0, 0, 0], ["Ti", "8b", 0.25, 0.25, 0.0317], ["Ti", "8d", 0.2383, 0, 0.2722], ["Ta", "8c", 0, 0.2365, 0.7868], ["Rh", "4a", 0, 0, 0.5258]], "relaxed_in": "r²SCAN", "starting_structure": "a calculated one from the Alexandria database"}, "values": {"mean_charges_e": {"Ti": 0.88, "Ta": -1.15, "Rh": -2.1}, "charges_of_unlike_sites_e": {"Ti1": 0.62, "Ti2": 0.98, "Ti3": 0.91}, "mean_basin_volumes_Å3": {"Ti": 12.1, "Ta": 23.7, "Rh": 24.7}}, "ground_state": {"method": "r²SCAN", "program": "our DFT code", "energy_above_hull_meV_per_atom": 122, "magnetic_order": "none"}, "run_times": {"this_property": ["Our DFT code, r²SCAN single point with Bader charges (8 atoms, 9×9×9 k-mesh): 73 s on 4 vCPUs (Intel Xeon)."]}}